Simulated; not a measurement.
{"formula": "AgIn3Sb2Te2", "space_group": "P-4m2", "property": "Raman spectrum", "method": {"name": "harmonic modes at Γ, from force constants by displacements in r²SCAN+rVV10, and Born charges and Raman tensors by perturbation theory in r²SCAN, with Placzek's formula for a powder's areas at 532 nm and 300 K, off resonance", "program": "The DFT code, with our own scripts for the modes, their symmetries and their areas", "known_error": "In our tests on 40 insulators, half of 110 measured Raman lines were met within 1.4%, and nine in ten within 7%."}, "notes": ["Those differ slightly, which adds to the error of any difference between the runs, and can by itself fail a check.", "Strongest means of largest area. Widths aren't calculated, and a narrow line may stand taller.", "Only a few kinds of bond are examined in naming a mode's motion, so it may also stretch others.", "The k-points can move a metal's low modes far: in our tests a denser mesh raised one by half in one metal, and made a large imaginary one real in another.", "The values leave out spin–orbit coupling.", "The remaining notes are on the crystal's structure and ground state.", "r²SCAN+rVV10 puts Cu's and Ag's filled d levels too high, so such a compound's gap is typically 0.6 to 1.1 eV too narrow, and can close."], "caution": "Some of these results are doubtful; see the notes after them.", "values": {"lines_allowed_by_symmetry": 14, "strongest_line_cm-1": null, "strongest_line_percent_of_area": null, "strongest_line_efficiency_1e-9_per_cm_per_sr": null, "total_efficiency_1e-9_per_cm_per_sr": null, "lines": [{"frequency_cm-1": 26, "symmetry": "E", "area_percent_of_strongest": null, "kinetic_energy_and_motion": "Ag 43%, Te 34%"}, {"frequency_cm-1": 34, "symmetry": "E", "area_percent_of_strongest": null, "kinetic_energy_and_motion": "In 53%, Sb 36%"}, {"frequency_cm-1": 40, "symmetry": "E", "area_percent_of_strongest": null, "kinetic_energy_and_motion": "In 56%, Sb 22%, Te 22%"}, {"frequency_cm-1": 76, "symmetry": "A1", "area_percent_of_strongest": null, "kinetic_energy_and_motion": "In 41%, Te 40%, Sb 19%"}, {"frequency_cm-1": 78, "symmetry": "B2", "area_percent_of_strongest": null, "kinetic_energy_and_motion": "Ag 50%, Sb 22%, In 17%"}, {"frequency_cm-1": 115, "symmetry": "B2", "area_percent_of_strongest": null, "kinetic_energy_and_motion": "Ag 38%, Te 37%, In 21%; stretches Ag–Te"}, {"frequency_cm-1": 132, "symmetry": "E", "area_percent_of_strongest": null, "kinetic_energy_and_motion": "Te 54%, Ag 44%; stretches Ag–Te"}, {"frequency_cm-1": 140, "symmetry": "A1", "area_percent_of_strongest": null, "kinetic_energy_and_motion": "Sb 56%, Te 42%"}, {"frequency_cm-1": 153, "symmetry": "E", "area_percent_of_strongest": null, "kinetic_energy_and_motion": "Te 52%, In 47%"}, {"frequency_cm-1": 166, "symmetry": "B2", "area_percent_of_strongest": null, "kinetic_energy_and_motion": "In 74%, Te 25%"}, {"frequency_cm-1": 175, "symmetry": "E", "area_percent_of_strongest": null, "kinetic_energy_and_motion": "Sb 55%, In 44%; stretches In–Sb"}, {"frequency_cm-1": 179, "symmetry": "E", "area_percent_of_strongest": null, "kinetic_energy_and_motion": "Sb 52%, In 48%; stretches In–Sb"}, {"frequency_cm-1": 182, "symmetry": "B2", "area_percent_of_strongest": null, "kinetic_energy_and_motion": "In 52%, Sb 47%; stretches In–Sb"}, {"frequency_cm-1": 184, "symmetry": "A1", "area_percent_of_strongest": null, "kinetic_energy_and_motion": "In 57%, Sb 26%, Te 17%; stretches In–Sb"}], "optical_modes_by_where_symmetry_allows_them": {"Raman": "3A1", "Raman and infrared": "4B2 + 7E"}, "mean_electronic_permittivity": null}, "structure": {"cell": {"a": 4.579, "c": 13.006}, "sites": [["Ag", "1a", 0, 0, 0], ["In", "1d", 0, 0, 0.5], ["In", "2f", 0.5, 0.5, 0.2484], ["Sb", "2g", 0, 0.5, 0.3739], ["Te", "2g", 0, 0.5, 0.88]], "relaxed_in": "r²SCAN+rVV10", "starting_structure": "a calculated one, made by putting other elements into a structure from the Materials Project or the Crystallography Open Database and relaxing it with the learned potential PET-OMat"}, "ground_state": {"method": "r²SCAN+rVV10", "program": "dft", "energy_above_hull_meV_per_atom": 12, "magnetic_order": "none"}, "notes_on_the_results": {"notes": ["In r²SCAN+rVV10 the crystal has almost no gap, so any laser would be in resonance.", "In r²SCAN+rVV10 the gap is only 0.10 eV, just under our limit of 0.1 eV, below which the response to a field may not be converged.", "In r²SCAN+rVV10 the least direct gap is only 0.10 eV, under our limit of 0.7 eV, below which a response of third order depends strongly on the gap, and may not be converged. So the lines' areas, the permittivity and any longitudinal frequency are unsettled, and nothing that rests on them counts as a value.", "Its lines under 50 cm⁻¹ aren't counted among the strongest, in the shares or in the efficiencies. They lie close to the laser's own line, and their areas go nearly as the inverse square of an unsure frequency. As calculated, and in percent of the strongest line above 50 cm⁻¹, those areas are 17 at 26, 3 at 34 and 3 at 40 cm⁻¹.", "By the unsettled areas, the line of largest area above 50 cm⁻¹, at 76 cm⁻¹ and of symmetry A1, has an efficiency of 162079 × 10⁻⁹ per cm and steradian, and 63% of the area of all the transverse lines above 50 cm⁻¹. Together, they have 258829 × 10⁻⁹ per cm and steradian.", "In the vibration at 76 cm⁻¹, with the largest move of an atom taken as 0.1 Å, the first-order changes of length include +0.05 Å for Ag–Te (2.77 Å long) and −0.04 to −0.02 Å for In–Sb (2.81 to 2.82 Å long).", "For the three strongest lines above 50 cm⁻¹ by the unsettled areas, the sites with at least 15% of the kinetic energy are: In2 (41%), Te (40%) and Sb (19%) in the A1 line at 76 cm⁻¹; Sb (52%), In2 (32%) and In1 (16%) in the E line at 179 cm⁻¹; Te (52%) and In2 (46%) in the E line at 153 cm⁻¹. An element's sites are numbered in the structure's order.", "With a least direct gap of only 0.10 eV in r²SCAN+rVV10, the Raman strengths are rough, and in our test a gap of 1.2 eV gave ZnO the wrong strongest line. They grow fast as a gap narrows, so any error in the gap shows in them, and a laser of 2.33 eV that is near the real gap, or above it, gives other strengths, by resonance.", "Polar modes are given at their transverse frequencies, with only the Raman area that is scattered within about 15 cm⁻¹ of those. Their longitudinal and oblique waves scatter at other frequencies, up to 189 cm⁻¹, and are left out of the lines, the total and the shares.", "A separate calculation of its harmonic spectrum, by frozen waves, found no imaginary mode at its own wavevectors."]}, "run_times": {"this_property": ["r²SCAN+rVV10 finite-difference Γ-point phonons with their ground state (8 atoms, 324 k-points): 3.8 min on 16 vCPUs (AMD EPYC).", "r²SCAN+rVV10 finite-difference Γ-point phonons with their ground state (8 atoms, 128 k-points): 53 s on 16 vCPUs (AMD EPYC).", "r²SCAN DFPT permittivity and Born charges with their ground state (8 atoms, 128 k-points, 2,000-point k-mesh for the density and further k-points of its own for the field's response): 93 s on 16 vCPUs (AMD EPYC).", "r²SCAN DFPT Raman tensors and χ⁽²⁾ with their ground state (8 atoms, 50 k-points, 1,280-point k-mesh for the density and further k-points of its own for the field's response): 24 min on 16 vCPUs (AMD EPYC).", "Together these used 8.0 vCPU-hours."]}}